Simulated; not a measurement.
{"formula": "Fr2Ag2ZrTe4", "space_group": "C222", "property": "band gap", "method": {"name": "HSE06, without phonons or spin–orbit coupling, but for the values that name the coupling", "program": "dft", "known_error": "In our tests on nine compounds of Cu with an early transition metal, HSE06 was usually too wide, by 0.3 eV on average, and in two such oxides of Ag it was within 0.25."}, "notes": ["The change that spin–orbit coupling makes to the gap is from HSE06 made self-consistent with it.", "Coordinates of k are in the reciprocal axes of the conventional cell.", "The remaining notes are on the crystal's structure and ground state.", "Nearly all the compounds of Fr from which the hull is built are copies of like elements' compounds, so a missing competing phase is likelier than usual."], "values": {"band_gap_eV": 2.05, "gap_type": "indirect", "valence_top_at": "zone-boundary point k = (0, 0, 0.5)", "conduction_bottom_at": "zone-boundary point k = (0, 1, 0)", "least_direct_gap_eV": 2.35, "least_direct_gap_at": "zone-boundary point k = (0, 0, 0.5)", "band_gap_with_spin_orbit_eV": 2.02, "least_direct_gap_with_spin_orbit_eV": 2.32}, "structure": {"cell": {"a": 6.577, "b": 15.437, "c": 6.575}, "sites": [["Fr", "4k", 0.25, 0.25, 0.2611], ["Ag", "2a", 0, 0, 0], ["Ag", "2c", 0.5, 0, 0.5], ["Zr", "2b", 0, 0.5, 0], ["Te", "8l", 0.2428, 0.3965, 0.7586]], "relaxed_in": "r²SCAN+rVV10", "starting_structure": "a guess, made by putting other elements into another crystal's structure, with its cell estimated from like compounds, by learned potentials and a fit to DFT's volumes"}, "ground_state": {"method": "r²SCAN+rVV10", "program": "dft", "energy_above_hull_meV_per_atom": 0, "band_gap_eV": 1.66, "band_gap_with_spin_orbit_eV": 1.64, "magnetic_order": "none"}, "run_times": {"this_property": ["HSE06 single point with band energies, 2 runs (9 atoms): 22 s (36 k-points, bands at 4 k-points) and 25 s (3×3×3 k-mesh, bands at 2 k-points) on 32 vCPUs (Intel Xeon).", "HSE06+SOC single point with band energies (9 atoms, 3×3×3 k-mesh, bands at 2 k-points): 18 min on 32 vCPUs (Intel Xeon).", "Together these used 9.8 vCPU-hours."]}}